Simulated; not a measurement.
{"formula": "Ba3PdTe2O9", "space_group": "P-3m1", "property": "dielectric response", "method": {"name": "PBEsol+U (U = 3.5 eV on Pd) perturbation theory, at 0 K", "program": "dft", "known_error": "In our tests of PBEsol on magnetic insulators, nearly all with a U, the electronic permittivity was typically 17% above the measured one (17 crystals, whose mean errors ran from 5 to 40%), and the static one typically 15% off, mostly too high, and at worst by about 43% (19, many measured at room temperature), but no tested crystal had a moment on a 4d or 5d metal."}, "notes": ["HSE06, or a U, can also open a gap in a crystal that is really a metal, and an insulator's response then doesn't apply to it.", "The remaining notes are on the crystal's structure and ground state.", "Without a U, r²SCAN can turn an insulating oxide or halide with moments into a metal.", "r²SCAN can give a metal moments that are too large, or that the real one lacks, and can choose the wrong order."], "caution": "Some of these results are doubtful; see the notes after them.", "structure": {"cell": {"a": 5.93, "c": 7.288}, "sites": [["Ba", "1a", 0, 0, 0], ["Ba", "2d", "1/3", "2/3", 0.3394], ["Pd", "1b", 0, 0, 0.5], ["Te", "2d", "1/3", "2/3", 0.8271], ["O", "3e", 0.5, 0, 0], ["O", "6i", 0.1752, 0.8248, 0.6796]], "relaxed_in": "r²SCAN", "starting_structure": "a calculated one from the Alexandria database"}, "values": {"static_permittivity": null, "electronic_permittivity": null, "ionic_permittivity": null, "refractive_index": null, "principal_refractive_indices": null, "birefringence": null, "reflectance_below_the_gap": null, "electronic_polarisability_Å3_per_formula_unit": null, "static_permittivity_tensor": null, "electronic_permittivity_tensor": null, "born_charges_e": null, "infrared_active_frequencies_cm-1": null, "permittivity_that_each_adds": null, "other_optical_frequencies_cm-1": null, "highest_polar_longitudinal_frequency_cm-1": null}, "ground_state": {"method": "r²SCAN", "program": "dft", "energy_above_hull_meV_per_atom": 94, "magnetic_order": "antiferromagnetic"}, "notes_on_the_results": {"notes": ["No permittivity is given. In r²SCAN the gap is under 0.3 eV, so the crystal was relaxed again in PBEsol+U, with a U of 3.5 eV on Pd. These results are for that crystal, and the structure that is given is the one from which it began. The new cell is 1.5% smaller, and its gap on the k-mesh is 0.07 eV. In PBEsol+U the crystal has no gap, so it screens a steady field completely.", "The crystal has no gap in r²SCAN, and a separate run found one of 0.37 eV in HSE06. That gap is without spin–orbit coupling, which could narrow or close it."]}, "run_times": {"this_property": ["PBEsol+U single point, 6 runs (30 atoms, 36 k-points, spin-polarised): 38 to 64 s each on 4 vCPUs (Intel Xeon), summing to 4.4 min.", "PBEsol+U single point, 2 runs (30 atoms, spin-polarised): 33 s (243 k-points) and 49 s (192 k-points) on 16 vCPUs (Intel Xeon).", "PBEsol+U search for the lowest filling of the orbitals (30 atoms, 9 k-points, spin-polarised, light settings): 16 s on 4 vCPUs (Intel Xeon).", "PBEsol+U relaxation (30 atoms, 50 k-points, spin-polarised, 6 steps): 14 s on 16 vCPUs (AMD EPYC).", "PBEsol+U single point with band energies, 2 runs (30 atoms, 243 k-points, spin-polarised): 38 s (bands at 37 k-points) and 1.8 min (bands at 101 k-points) on 16 vCPUs (Intel Xeon).", "Together these used 83 vCPU-minutes."]}}